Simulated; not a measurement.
{"formula": "InCr2F6", "space_group": "C2", "property": "altermagnetism and spin splitting", "method": {"name": "r²SCAN+U (U = 1 eV on Cr)", "program": "dft", "known_error": "Its classing of a given order agreed with a second analysis for all 137 antiferromagnets in our tests, so it is as sure as the calculated order and structure."}, "notes": ["These values belong to the calculated collinear order, which may well not be the real one, and another order would have others.", "The remaining notes are on the crystal's structure and ground state.", "In our tests on five chlorides and bromides, the gap in r²SCAN with a U was up to 1.5 eV too narrow. We have tested no fluoride, whose gap may be several eV too narrow.", "r²SCAN+U can choose the wrong magnetic order, or give one to a crystal that really has none."], "caution": "The crystal's structure or ground state is in some doubt; see the notes after the results.", "structure": {"cell": {"a": 5.642, "b": 9.044, "c": 5.865, "beta": 91.29}, "sites": [["In", "2a", 0, 0, 0], ["Cr", "2b", 0, 0.3257, 0.5], ["Cr", "2b", 0, 0.662, 0.5], ["F", "4c", 0.1227, 0.49, 0.6835], ["F", "4c", 0.1374, 0.1841, 0.6997], ["F", "4c", 0.2029, 0.815, 0.6568]], "relaxed_in": "r²SCAN+U (U = 1 eV on Cr)", "starting_structure": "a calculated one from the Alexandria database"}, "values": {"is_altermagnet": false, "largest_spin_moment_within_a_sphere_μB": 3.14}, "ground_state": {"method": "r²SCAN+U", "program": "dft", "energy_above_hull_meV_per_atom": 87, "magnetic_order": "antiferromagnetic", "kind_of_order_is_decided_in_this_method": false}, "notes_on_the_results": {"notes": ["In the calculated order, spins are opposed in all of the Cr1–Cr2 pairs at 3.04 Å and in none at 3.19 Å. An element's sites are numbered as they come in the structure. The real crystal's pattern can be another.", "It isn't an altermagnet, since a translation takes one spin's atoms to the other's, which makes the two spins' bands the same at every k-point. None of the orders that were searched is one.", "The remaining notes are on the crystal's structure and ground state.", "The magnetic order is undecided, since the lowest states are too close to rank with confidence.", "The gap depends on the order: in r²SCAN+U and on the same k-points, another state, with a net moment of 7.0 μB per formula unit, has a gap that is 0.12 eV narrower."]}}